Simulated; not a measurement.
{"formula": "Sc5Zr4", "space_group": "I4/mmm", "property": "plasma frequency and Fermi velocity", "method": {"name": "r²SCAN", "program": "The DFT code and BoltzTraP2 26.3.1", "known_error": "In our tests on 28 metals, its plasma frequencies missed the measured ones by 13% in the median and were mostly too high, most of all in the magnets Fe and FeSn, at 1.7 and 2.6 times the measured."}, "notes": ["BoltzTraP2 interpolated the bands from 2200 irreducible k-points. The sums over the Fermi surface are at 300 K, without spin–orbit coupling. The plasma frequency is Drude's, unscreened. All electrons are taken to have one mean free path λ, which isn't calculated. Correlations that make electrons heavier are left out.", "These are the figures of the magnetic order that is given, and can change much with that order.", "The remaining notes are on the crystal's structure and ground state.", "r²SCAN can give a metal moments that are too large, or that the real one lacks, and can choose the wrong order."], "values": {"plasma_frequency_eV": 1.91, "rms_fermi_velocity_1e5_m_per_s": 1.61, "resistivity_times_mean_free_path_1e-16_ohm_m2": 23.7, "lowest_plasma_frequency_eV": 1.61, "highest_plasma_frequency_eV": 2.4, "resistivity_times_mean_free_path_along_best_axis_1e-16_ohm_m2": 16.2, "resistivity_times_mean_free_path_along_worst_axis_1e-16_ohm_m2": 30.7}, "structure": {"cell": {"a": 9.748, "c": 4.585}, "sites": [["Sc", "2a", 0, 0, 0], ["Sc", "8h", 0.3297, 0.3297, 0], ["Zr", "8i", 0.3403, 0, 0]], "relaxed_in": "r²SCAN", "starting_structure": "a calculated one from the Alexandria database"}, "ground_state": {"method": "r²SCAN", "program": "dft", "energy_above_hull_meV_per_atom": 79, "magnetic_order": "antiferromagnetic"}, "notes_on_the_results": {"notes": ["The plasma frequency is 1.61 eV in the ab plane and 2.40 along c, with a root mean square of 1.91. On their own k-mesh, these sums have 1.31 states per eV and atom at the Fermi level.", "The resistivity times λ is 30.7 × 10⁻¹⁶ Ω m² in the ab plane and 16.2 along c, with a harmonic mean of 23.7.", "The remaining notes are on the crystal's structure and ground state.", "Another structure of this formula, one from Alexandria in space group I4/mmm too but with its atoms arranged differently, lies 11 meV per atom below the crystal."]}, "run_times": {"this_property": ["r²SCAN single point with band energies, 16 runs (18 atoms, 324 k-points, spin-polarised): from 40 s (bands at 27 k-points) to 6.2 min (bands at 320 k-points) on 16 vCPUs, summing to 49 min.", "BoltzTraP2, band interpolation and Boltzmann transport, 6 runs (18 atoms): from 5 s (44 bands, 27 irreducible k-points) to 60 s (46 bands, 2,200 irreducible k-points) on 4 vCPUs, summing to 1.7 min.", "Together these used 13 vCPU-hours."]}}